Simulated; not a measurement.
{"molecule": "ScCl2(OiPr)", "what": "The cross section and rate for the ionisation of dichloro(isopropoxo)scandium by electrons, with its polarisability, in the gas", "formula": "C3H7Cl2OSc", "ligands": {"OiPr": "isopropoxo"}, "about": "Each species is calculated as one molecule in vacuum, in its lowest form found. Molecules are chosen to fill series, and some have never been made.", "series": ["The ions of MCl2(OiPr), in the gas", "The ions of ScCl2X, in the gas"], "method": {"structure": "The lowest form found of the neutral, a singlet, from starts that the learned potential OrbMol-v2 proposed. It was relaxed in ωB97X-D3(BJ), in PySCF.", "cross_section": "The binary-encounter-Bethe (BEB) model of Kim and Rudd (Phys. Rev. A 50, 3954), a formula with no fitted constant, on the binding and kinetic energies of Hartree–Fock orbitals from PySCF 2.15.1. Those are in def2-TZVP. The level with the largest share (66%) of the orbital that ωB97X-D3(BJ)'s ion lacks is moved to ωB97M-V's vertical ionisation energy, as is any that lies above that, and the others keep Hartree–Fock's energies, which are often too deep. The rates depend strongly on those levels, so they're rougher than the peak. It's the total over all the ions that a collision gives, but leaves out excitation followed by autoionisation. Orbitals of like energies are listed together. Atoms beyond Ne have that basis uncontracted, and SBKJC core potentials, after Huo and Kim (Chem. Phys. Lett. 319, 576). Ionisation from those cores is left out.", "on_G₀W₀'s_levels": "The same sum, on ωB97X-D3(BJ)'s orbitals in that basis, with their binding energies from PySCF's G₀W₀ (density-fitted, by analytic continuation), and with no level moved. Each estimates a band of the photoelectron spectrum, without spin–orbit coupling, though beyond about 20 eV a real band often breaks up into satellites. Levels that DFT puts deeper than 40 eV only keep DFT's energies, and are marked so. A level's make-up is Löwdin's, in the free atoms' orbitals.", "dipole_and_polarisability": "ωB97M-V without its VV10 term, in PySCF, with all electrons in x2c-TZVPPall and diffuse functions. The polarisability is the electronic part alone, from the dipole in small static fields."}, "checks_against_measurements": ["On 1 measured peak cross section of a transition metal's compound, BEB on Hartree–Fock's levels is off by 0.30 Å² (2.0%), but that is too few to judge. BEB on G₀W₀'s levels is off by 9.7%.", "The rates, and the cross sections away from the peak, aren't checked.", "On 23 measured first photoelectron bands of transition metals' compounds (mostly closed shells), G₀W₀ is off by a mean of 0.25 eV (2.6%) and at most 0.7 eV, which passes the limit of 5% that was set beforehand. Their deeper levels aren't checked.", "On 16 measured polarisabilities (of hydrides, halides, three metallocenes and OsO4), ωB97M-V is off by a mean of 0.31 Å³ (3.6%), which passes the limit of 6% that was set beforehand, as do its trends. It had no case like this one, so this counts as unchecked."], "vertical_ionisation_energy_eV": {"ωB97M-V": 10.53, "PBE0-D3(BJ)": 10.09, "r²SCAN-D4": 9.76, "B2GP-PLYP-D3(BJ)": 10.68, "CCSD(T)": 10.72}, "Hartree–Fock_orbitals_[binding_eV,kinetic_eV,electrons]": [[11.9, 33.7, 2, "moved to the ionisation energy"], [12.4, 26.8, 4], [12.4, 36.9, 4], [12.5, 22.2, 2], [13.1, 28.1, 2], [13.6, 25.5, 2], [14.1, 34.1, 2], [14.5, 36.6, 2], [15.0, 28.2, 2], [15.0, 37.5, 2], [16.6, 36.6, 2], [17.1, 36.1, 2], [18.2, 35.9, 2], [21.9, 41.6, 2], [25.7, 35.1, 2], [28.3, 39.8, 2], [28.5, 16.7, 4], [35.9, 70.3, 2], [45.8, 56.7, 6], [73.4, 32.5, 2], [306.1, 436.0, 6], [559.2, 794.4, 2]], "BEB_cross_section_Å²": {"12 eV": 0.169, "15 eV": 1.9, "20 eV": 6.12, "30 eV": 12.0, "50 eV": 17.1, "70 eV": 18.2, "100 eV": 17.9, "200 eV": 14.3, "500 eV": 8.45, "1000 eV": 5.14}, "its_peak": {"eV": 76, "Å²": 18.3}, "BEB_rate_coefficient_for_Maxwellian_electrons_m³_per_s": {"kT = 2 eV": {"value": 2.6e-16, "with_the_methods'_highest_and_lowest_ionisation_energies": [2.5e-16, 3.1e-16]}, "kT = 3 eV": {"value": 2.7e-15, "with_the_methods'_highest_and_lowest_ionisation_energies": [2.6e-15, 3e-15]}, "kT = 5 eV": {"value": 2.1e-14, "with_the_methods'_highest_and_lowest_ionisation_energies": [2e-14, 2.2e-14]}, "kT = 10 eV": {"value": 1.2e-13, "with_the_methods'_highest_and_lowest_ionisation_energies": [1.2e-13, 1.2e-13]}}, "on_G₀W₀'s_levels": {"G₀W₀_levels_[binding_eV,kinetic_eV,electrons,make-up]": [[10.9, 40.7, 2, "47% Cl 3p, 34% O 2p"], [11.2, 47.6, 2, "45% O 2p, 23% C 2p"], [11.5, 31.5, 2, "65% Cl 3p"], [11.6, 27.3, 2, "78% Cl 3p"], [11.7, 23.0, 4, "90% Cl 3p"], [12.2, 30.5, 2, "74% Cl 3p"], [12.6, 26.6, 2, "86% Cl 3p"], [13.4, 35.6, 4, "46% C 2p, 32% H 1s"], [14.0, 39.3, 2, "45% C 2p, 25% H 1s"], [14.3, 27.9, 2, "59% C 2p, 37% H 1s"], [15.3, 35.4, 2, "56% C 2p, 22% O 2p"], [15.9, 36.0, 2, "56% C 2p"], [16.8, 36.6, 2, "48% C 2p, 25% O 2p"], [19.8, 43.0, 2, "26% H 1s, 26% C 2s"], [22.9, 36.0, 2, "48% C 2s, 32% H 1s"], [23.9, 18.9, 4, "80% Cl 3s"], [24.5, 37.8, 2, "38% C 2s, 21% Cl 3s"], [30.5, 69.7, 2, "59% O 2s"], [39.9, 55.9, 2, "98% Sc 3p"], [40.2, 56.2, 4, "97% Sc 3p", "DFT's"], [63.0, 32.2, 2, "98% Sc 3s", "DFT's"], [280.3, 435.5, 6, "99% C 1s", "DFT's"], [523.2, 793.8, 2, "100% O 1s", "DFT's"]], "BEB_cross_section_Å²": {"12 eV": 0.309, "15 eV": 2.81, "20 eV": 7.6, "30 eV": 14.2, "50 eV": 19.5, "70 eV": 20.6, "100 eV": 20.0, "200 eV": 15.9, "500 eV": 9.3, "1000 eV": 5.63}, "its_peak": {"eV": 74, "Å²": 20.6}, "BEB_rate_coefficient_for_Maxwellian_electrons_m³_per_s": {"kT = 2 eV": 3.7e-16, "kT = 3 eV": 3.6e-15, "kT = 5 eV": 2.6e-14, "kT = 10 eV": 1.4e-13}, "agreement": "Its first level, at 10.91 eV, is 4% above ωB97M-V's vertical ionisation energy. Its peak is 13% above that on Hartree–Fock's levels, and its rate at kT = 3 eV is 34% above theirs."}, "in_ωB97M-V": {"dipole_moment_D": 3.69, "mean_polarisability_Å³": 15.6}, "atoms_in_ωB97X-D3(BJ)_Å": "Sc 0.000 0.000 0.000; Cl -1.766 1.259 0.784; Cl 1.035 -1.642 1.244; C 2.642 0.133 -2.949; C 1.151 0.445 -2.986; C 0.384 -0.455 -3.947; O 0.609 0.306 -1.684; H 3.094 0.271 -3.944; H 3.160 0.795 -2.239; H 2.805 -0.910 -2.633; H 1.007 1.498 -3.288; H 0.508 -1.512 -3.662; H 0.754 -0.329 -4.977; H -0.689 -0.210 -3.934", "run_times": ["ωB97X-D3(BJ) relaxations of a neutral species, with its vibrations, and its single points in four functionals and with spin–orbit coupling, and its ions at that structure, its Hartree–Fock orbitals and its dipole in small fields, in PySCF (14 atoms): 749 s on 8 vCPUs (AMD EPYC).", "ωB97X-D3(BJ) single points of a neutral and its cation, with the neutral's Hartree–Fock orbitals and G0W0 levels, in PySCF (14 atoms): 143 s on 8 vCPUs (AMD EPYC)."]}